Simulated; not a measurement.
{"formula": "VCrP2", "space_group": "Pmc2_1", "property": "magnetic moments under pressure", "method": {"name": "r²SCAN, from cells of slightly less and more volume with the shape and atoms relaxed, at 0 K", "program": "dft", "known_error": "In our tests of r²SCAN on three strongly magnetic metals, the net moment's fall with pressure was within 12% of the measured one in two of them, but three times too small in YFe₂, and in 29 crystals whose d ln m/d ln V was 1 or more, another meta-GGA found no magnetic order in half, and typically differed by a factor of two in the rest."}, "notes": ["r²SCAN can give V, Cr or Mn moments that are too large, or that the real metal lacks, and may then make it far too soft. In one test, on ten metals in which a third or more of the atoms were of those elements and had at least 1 μB, three bulk moduli were 24 to 43% below the measured ones, and the rest within 18%.", "The remaining notes are on the crystal's structure and ground state.", "r²SCAN puts the magnetic metals Cr, Fe and Co too low in energy beside many of their compounds, so one that has been made can seem unstable, most of all where that element is among its competing phases.", "r²SCAN can give a metal moments that are too large, or that the real one lacks, and can choose the wrong order."], "caution": "The crystal's structure or ground state is in some doubt; see the notes after the results.", "structure": {"cell": {"a": 3.38, "b": 6.012, "c": 5.564}, "sites": [["V", "2a", 0, 0.0485, 0], ["Cr", "2b", 0.5, 0.4646, 0.0132], ["P", "2a", 0, 0.328, 0.3005], ["P", "2b", 0.5, 0.1721, 0.7179]], "relaxed_in": "r²SCAN", "starting_structure": "a calculated one from the Materials Project"}, "values": {"log_moment_slope_with_log_volume": 1.52, "hydrostatic_bulk_modulus_GPa": 102}, "ground_state": {"method": "r²SCAN", "program": "dft", "energy_above_hull_meV_per_atom": 5, "magnetic_order": "antiferromagnetic"}, "notes_on_the_results": {"notes": ["With 2% less and more volume (steps of 0.02 in ln V), and the shape and atoms relaxed, in the same magnetic order, the pressure changes by +2.11 and −1.98 GPa, which is a bulk modulus of 102 GPa. Each 1% of volume changes a by 0.39%, b by 0.23% and c by 0.37%.", "The integral of the spin density's size, which is 1.14 μB per atom, changes by −3.14% when squeezed and by +2.93% when stretched, so d ln m/d ln V is 1.52.", "The remaining notes are on the crystal's structure and ground state.", "The ground state's bands, in r²SCAN, touch or overlap only slightly, and that functional can close a real gap."]}, "run_times": {"this_property": ["r²SCAN relaxation in a fixed cell, 6 runs (16 atoms, 396 k-points, spin-polarised): from 40 s to 58 s (both of those: 2 steps) on 16 vCPUs, summing to 4.9 min."]}}